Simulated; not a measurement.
{"material": "amorphous Ge₄₀S₆₀", "family": "infrared chalcogenide glasses", "design": {"base": "S", "second": "Ge", "second_percent": 40, "third": null, "third_percent": 0, "fourth": null, "fourth_percent": 0}, "nominal_atomic_percent": {"Ge": 40.0, "S": 60.0}, "method": "One cell of this glass, which learned potentials quenched from the melt and DFT then relaxed. One cell's values scatter about the glass's. The melts were cooled under a load, which was chosen to bring six trial glasses near their measured densities. So fast a quench leaves more disorder than a real glass has, and the composition may really crystallise or unmix. VASP then calculated the cells in r²SCAN+rVV10 at one k-point, without spin. A cell counts as relaxed if no force is over 0.15 eV/Å. A learned potential proposes how the ions follow a strain or a field, and directions in which it slides are pinned. That can leave one cell's modulus a fifth too high. The moduli are Voigt's averages, an upper bound. Neighbours are counted within 0.4 Å of the sum of their covalent radii but not across four-membered rings, and their means are over the atoms. The mean bond length averages each kind of bond's median. The formation energy is from the elements' crystals and molecules, whose runs had their own cutoff and k-meshes, with no correction. The electrons' responses are plain r²SCAN's. The spectrum is of independent electrons on a finer mesh, with the empty bands raised by HSE06's shift. Tauc's line is fitted where α is 100,000 to 400,000 per cm. The index is at 1550 nm, from that spectrum alone. The index leaves out the defects' absorption, below the Tauc gap or under 0.25 eV in r²SCAN. A nearly gapless cell's index can be a fifth from the others'.", "check_against_measurements": {"summary": "Against measurements on chalcogenide films and glasses, this method's mean error, and its root-mean-square error in a change, were: density 3% low and 4% (32 cases, and 1 with no value); Young's modulus 14% low and 20% (32 cases); index 7% high and 11% (18 cases); dielectric constant κ 4% high and 24% (8 cases, and 2 with no value); Tauc gap 22% low and 29% (27 cases). Over amorphous materials of all sorts, they were 1% high and 2% for 50 bond lengths, and 1% high and 13% for 53 coordination numbers. Between like materials the Tauc gap did no better than predicting no change. There were too few cases to judge dielectric constant κ. No formation energy or thermal conductivity was compared.", "properties": {"density": {"bar": "met", "least_change_taken_as_resolved": "10%"}, "Young's modulus": {"bar": "missed, with an error in a change of 20%, against a bar of 13% and 44% for predicting no change", "least_change_taken_as_resolved": "22%"}, "refractive index": {"bar": "missed, with an error in a change of 11%, against a bar of 3.5% and 22% for predicting no change", "least_change_taken_as_resolved": "13%"}, "mean bond length": {"bar": "missed, with an error in a change of 2.7% among films, against a bar of 2% and 22% for predicting no change", "least_change_taken_as_resolved": "4%"}, "mean coordination number": {"bar": "missed, with an error in a change of 13% (15% among films), against a bar of 10% and 69% for predicting no change", "least_change_taken_as_resolved": "17%"}}, "failed": {"Tauc gap, between like materials": "an error in a change of 29%, against a bar of 9% and 24% for predicting no change"}}, "atoms_in_the_cell": {"Ge": 40, "S": 60}, "density_g_per_cm3": 3.137, "youngs_modulus_gpa": 24.592, "mean_coordination": 2.7, "mean_bond_length_angstrom": 2.263, "formation_energy_ev_per_atom": -0.252, "bulk_modulus_gpa": 19.285, "shear_modulus_gpa": 9.55, "failures": [], "structure_from_the_learned_potential": {"cubic_cell_side_angstrom": 13.598, "positions_angstrom": {"Ge": [[9.334, 13.448, 10.574], [4.354, 2.866, 2.148], [11.012, 3.578, 12.112], [5.558, 6.872, 11.285], [6.623, 13.478, 2.794], [4.404, 7.631, 1.463], [1.07, 10.896, 8.28], [11.879, 2.191, 6.403], [9.988, 10.618, 4.411], [3.094, 12.646, 10.107], [3.438, 4.265, 5.202], [5.225, 5.596, 4.159], [6.582, 2.239, 11.751], [6.056, 1.267, 7.141], [7.918, 4.444, 12.249], [0.1, 12.898, 5.643], [9.725, 7.064, 4.059], [2.97, 11.773, 6.955], [13.5, 8.8, 12.058], [8.061, 9.168, 10.55], [4.973, 10.328, 12.074], [1.529, 9.088, 1.379], [10.494, 1.728, 9.443], [4.429, 11.481, 0.695], [9.613, 12.68, 0.097], [12.252, 1.093, 3.077], [10.091, 6.738, 9.583], [7.187, 4.897, 5.429], [13.227, 2.023, 0.442], [12.818, 4.079, 9.162], [11.879, 8.511, 1.947], [7.377, 12.163, 9.393], [0.374, 8.692, 9.133], [2.683, 0.829, 13.304], [6.312, 11.593, 5.747], [8.652, 2.476, 3.364], [6.49, 8.871, 3.005], [1.45, 5.941, 7.374], [8.811, 3.439, 8.506], [4.777, 5.46, 8.134]], "S": [[3.072, 2.949, 0.297], [3.115, 13.12, 1.448], [10.469, 8.593, 5.443], [0.585, 1.969, 2.457], [7.957, 7.136, 2.733], [6.562, 11.788, 1.355], [4.688, 10.389, 6.678], [5.153, 4.939, 2.023], [9.51, 7.898, 11.548], [1.387, 4.472, 9.05], [10.23, 9.984, 2.059], [8.701, 0.108, 3.45], [8.735, 10.36, 8.836], [12.356, 7.587, 13.518], [11.858, 4.302, 7.153], [10.519, 0.759, 7.306], [8.496, 0.95, 12.391], [12.732, 1.969, 9.77], [7.207, 10.534, 12.151], [12.382, 12.644, 3.858], [2.162, 6.986, 1.258], [11.22, 1.097, 1.076], [12.85, 11.433, 7.077], [11.129, 2.621, 4.272], [6.737, 6.242, 12.996], [2.136, 12.312, 4.967], [3.353, 7.098, 7.577], [5.225, 13.111, 4.48], [1.35, 7.611, 10.809], [7.069, 2.058, 9.312], [4.703, 7.704, 4.232], [0.929, 12.23, 10.096], [4.614, 5.071, 10.346], [3.557, 0.022, 8.125], [12.99, 4.03, 13.31], [6.805, 5.965, 7.362], [3.411, 2.309, 4.071], [7.609, 12.915, 7.042], [1.055, 10.356, 13.184], [4.188, 10.705, 10.033], [9.375, 5.216, 5.287], [7.554, 9.954, 4.931], [1.344, 5.021, 5.333], [6.243, 1.76, 1.638], [11.853, 5.458, 10.679], [9.656, 4.714, 13.583], [0.601, 0.568, 12.65], [7.3, 2.638, 5.378], [0.375, 1.45, 6.197], [0.067, 9.408, 2.995], [3.538, 9.948, 2.135], [13.361, 7.391, 7.408], [6.297, 8.117, 9.629], [4.093, 3.527, 7.241], [8.439, 5.098, 10.094], [4.139, 8.281, 12.419], [4.055, 0.384, 11.595], [10.752, 12.179, 11.812], [11.458, 6.484, 2.782], [12.247, 9.494, 10.329]]}}, "structure_relaxed_by_dft": {"cubic_cell_side_angstrom": 13.672, "positions_angstrom": {"Ge": [[9.412, 13.574, 10.531], [4.372, 2.871, 2.224], [11.12, 3.494, 12.178], [5.616, 6.921, 11.406], [6.609, 13.536, 2.884], [4.486, 7.696, 1.646], [1.034, 10.995, 8.409], [11.845, 2.265, 6.408], [9.981, 10.719, 3.406], [3.141, 12.671, 10.268], [3.538, 4.263, 5.283], [5.284, 5.628, 4.209], [6.595, 2.263, 11.656], [6.089, 1.313, 7.26], [7.985, 4.418, 12.162], [13.65, 13.019, 5.808], [9.738, 7.284, 3.863], [2.904, 11.893, 7.072], [0.06, 8.714, 12.049], [8.172, 9.21, 10.705], [5.052, 10.344, 12.229], [1.579, 9.03, 1.383], [10.564, 1.836, 9.504], [4.465, 11.493, 0.758], [9.495, 12.659, 13.593], [12.189, 1.042, 3.159], [10.272, 6.817, 9.688], [7.262, 5.067, 5.507], [13.259, 1.923, 0.551], [12.901, 4.075, 9.177], [12.039, 8.308, 1.658], [7.434, 12.239, 9.535], [0.407, 8.726, 9.115], [2.658, 0.786, 13.455], [6.274, 11.676, 5.877], [8.586, 2.556, 3.394], [6.389, 9.173, 3.351], [1.488, 5.984, 7.387], [8.983, 3.561, 8.446], [4.808, 5.569, 8.212]], "S": [[3.006, 2.907, 0.43], [3.081, 13.088, 1.49], [10.706, 9.027, 4.835], [0.519, 1.803, 2.588], [7.907, 7.554, 2.664], [6.608, 11.856, 1.408], [4.596, 10.483, 6.768], [5.268, 4.918, 2.077], [9.629, 7.922, 11.692], [1.401, 4.49, 9.034], [10.53, 9.884, 1.287], [8.666, 0.199, 3.567], [8.834, 10.421, 9.001], [12.744, 7.297, 13.439], [11.901, 4.374, 7.183], [10.501, 0.838, 7.329], [8.489, 0.903, 12.407], [12.844, 1.958, 9.762], [7.301, 10.493, 12.376], [12.201, 12.702, 4.117], [2.288, 6.948, 1.291], [11.242, 0.995, 1.138], [12.829, 11.669, 7.367], [11.116, 2.689, 4.269], [6.805, 6.175, 13.064], [2.0, 12.396, 5.1], [3.359, 7.185, 7.643], [5.167, 13.106, 4.519], [1.565, 7.716, 10.706], [7.181, 2.14, 9.292], [4.598, 7.697, 4.312], [0.984, 12.202, 10.324], [4.662, 5.144, 10.413], [3.553, 0.026, 8.281], [13.058, 3.94, 13.491], [6.813, 6.153, 7.421], [3.463, 2.306, 4.167], [7.574, 13.0, 7.16], [1.092, 10.295, 13.257], [4.308, 10.774, 10.17], [9.417, 5.636, 5.377], [7.605, 10.073, 5.178], [1.444, 5.055, 5.347], [6.179, 1.682, 1.631], [11.992, 5.416, 10.752], [9.693, 4.635, 13.571], [0.579, 0.514, 12.78], [7.363, 2.8, 5.458], [0.281, 1.529, 6.174], [0.006, 9.215, 2.927], [3.538, 9.958, 2.222], [13.471, 7.449, 7.371], [6.383, 8.192, 9.775], [4.167, 3.601, 7.355], [8.532, 5.197, 10.065], [4.218, 8.3, 12.594], [4.082, 0.333, 11.779], [10.782, 12.252, 11.802], [11.31, 6.396, 2.552], [12.357, 9.39, 10.399]]}}, "run_times": ["melt and quench on a learned NEP in LAMMPS, and an anneal on PET-MAD-S 1.6, 6 runs (100 atoms): 980 to 1,193 s each on 4 vCPUs (AMD EPYC).", "r²SCAN+rVV10 relaxation in VASP, 6 runs (100 atoms): 338 to 1,505 s each on 16 vCPUs (AMD EPYC, Intel Xeon).", "r²SCAN response to a field in VASP, 4 runs (100 atoms): 1,315 to 2,049 s each on 16 vCPUs (AMD EPYC, Intel Xeon).", "r²SCAN+rVV10 force constants in VASP, 4 runs (100 atoms): 537 to 907 s each on 16 vCPUs (AMD EPYC, Intel Xeon).", "r²SCAN+rVV10 elastic constants in VASP, 5 runs (100 atoms): 734 to 1,054 s each on 16 vCPUs (AMD EPYC, Intel Xeon).", "HSE06 levels in VASP, 4 runs (100 atoms): 111 to 272 s each on 16 vCPUs (AMD EPYC).", "r²SCAN optical spectrum in VASP, 4 runs (100 atoms): 460 to 781 s each on 16 vCPUs (AMD EPYC, Intel Xeon).", "r²SCAN+rVV10 elastic constants in VASP, with no result: 1,300 s on 16 vCPUs (AMD EPYC)."]}